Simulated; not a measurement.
{"formula": "LiCuVO4", "space_group": "Imma", "property": "relaxed structure and ground state", "method": {"name": "PBE0", "program": "dft", "in_general": "The crystal is relaxed with density functional theory in a plane-wave PAW code, using PBE0, a hybrid functional with a quarter of exact exchange, with spin. DFT starts from a learned potential's guess (PET-MAD or PET-OMat) where that lies near the starting structure, and from the starting structure too where the guess goes far. A few collinear magnetic orders are tried wherever a moment survives, and the relaxation keeps the starting symmetry unless such an order lowers it. All this is at 0 K, for perfectly ordered crystals, without zero-point energy, spin–orbit coupling, a Hubbard U or long-range dispersion forces. Here r²SCAN relaxes each crystal first and searches its magnetic orders. PBE0 then relaxes it again on a coarser k-mesh, and its energy is corrected to the usual mesh by the change that r²SCAN shows between the two. In HSE06, where we tested it, that leaves an error of about 2 meV per atom in an insulator, and up to 20 in a metal. Where both functionals give a crystal no moments and a gap of over 0.15 eV, and r²SCAN shows that the coarser mesh displaces its structure, that is corrected in the same way."}, "structure": {"cell": {"a": 5.616, "b": 5.753, "c": 8.886}, "sites": [["Li", "4c", 0.25, 0.25, 0.25], ["Cu", "4a", 0, 0, 0], ["V", "4e", 0, 0.25, 0.6161], ["O", "8h", 0, 0.0161, 0.7234], ["O", "8i", 0.2375, 0.25, -0.0029]], "relaxed_in": "PBE0", "starting_structure": "a measured one from the Crystallography Open Database", "before_relaxation": {"space_group": "Imma", "cell": {"a": 5.662, "b": 5.809, "c": 8.758}, "sites": [["Li", "4c", 0.25, 0.25, 0.25], ["Cu", "4a", 0, 0, 0], ["V", "4e", 0, 0.25, 0.614], ["O", "8h", 0, 0.0164, 0.7252], ["O", "8i", 0.2352, 0.25, 0.0007]]}}, "values": {"volume_Å3_per_atom": 10.25, "density_g_per_cm3": 4.29, "band_gap_eV": 4.26, "least_direct_gap_eV": 4.4, "magnetic_order": "antiferromagnetic", "net_spin_moment_μB_per_formula_unit": 0.0, "largest_atomic_spin_moment_μB": 0.76}, "measured": ["Measured at an unlisted temperature: a = 5.662 Å, b = 5.809 Å and c = 8.758 Å (Acta Crystallographica C 45, 1205, 1989; COD 1000251). The relaxed volume is 0.3% smaller. In the measured cell, the relaxed fractional coordinates put every atom within 0.04 Å of its measured place."], "notes_on_the_results": {"notes": ["Relaxed LiCuVO₄: space group Imma, 14 atoms in the primitive cell, 10.25 Å³ per atom, 4.29 g/cm³", "Neighbours: Li has 6 O (4 at 2.09 and 2 at 2.25 Å) [LiO₆ octahedron, angles 85 to 95°]. Cu has 6 O (4 at 1.96 and 2 at 2.46 Å) [CuO₆ octahedron, uneven bonds, angles 86 to 94°]. V has 4 O (2 at 1.65 and 2 at 1.78 Å) [VO₄ tetrahedron]. O1 has 1 V at 1.65 Å, 2 Li at 2.09 Å and 1 Cu at 2.46 Å. O2 has 1 V at 1.78 Å, 2 Cu at 1.96 Å and 1 Li at 2.25 Å. The shortest Li–Li distance is 2.81 Å, Cu–Cu 2.88 Å, Li–Cu 3.00 Å, Cu–V 3.32 Å, Li–V 3.41 Å and V–V 3.54 Å.", "Formation energy: −1.953 eV per atom, from bcc Li (space group Im-3m), fcc Cu (space group Fm-3m), bcc V (space group Im-3m) and O₂ molecules.", "Magnetism: undecided, since PBE0 can't rank its best parallel and opposed orders. The results here are for the one that is antiferromagnetic, with no net moment. Spins are opposed in half of the Cu–Cu pairs at 2.88 Å. The spins form (011) layers 2.4 Å apart, two up and two down. The moments within atomic spheres, whose radii are about 0.4 of each atom's shortest bond and so grow with it, are Cu ±0.76; O2 ±0.10 and 0.00 μB. r²SCAN searched the magnetic orders from nine collinear starts, and its best with opposed spins was then relaxed in PBE0 too. In PBE0 that lies 0.4 meV per Cu above parallel spins, which is too little to rank them. The order that can't be ranked against this one has a net moment. r²SCAN favours opposed spins, so an order that wasn't run in PBE0 may lie lower than either. So that difference isn't given as the energy between orders. In r²SCAN itself, the best order with opposed spins lies 3.6 meV per Cu below parallel spins.", "r²SCAN had relaxed the crystal to 10.13 Å³ per atom.", "Band gap (PBE0): 4.26 eV, indirect. The least direct gap is 4.40 eV. That is in the zone of the magnetic cell, which is twice as large as the crystal's primitive cell and folds its bands. On this structure r²SCAN's gap is 1.23 eV, and direct."]}, "run_times": {"this_calculation": ["r²SCAN single point, 9 runs: from 7 s (14 atoms, 72 k-points, light settings) to 19 s (28 atoms, 36 k-points, spin-polarised, light settings) on 4 vCPUs (AMD EPYC), summing to 1.8 min.", "r²SCAN single point, 12 runs (spin-polarised): from 8 s (14 atoms, 300 k-points) to 32 s (28 atoms, 192 k-points) on 16 vCPUs, summing to 3.1 min.", "r²SCAN relaxation (14 atoms, 5×5×5 k-mesh, spin-polarised, 7 steps): 13 s on 16 vCPUs (AMD EPYC).", "PBE0 single point, 3 runs (spin-polarised): from 37 s (28 atoms, 24 k-points) to 94 s (28 atoms, 32 k-points) on 16 vCPUs, summing to 2.8 min.", "PBEsol+U single point, 4 runs (spin-polarised): from 7 s (14 atoms, 16 k-points) to 19 s (28 atoms, 15 k-points) on 4 vCPUs (AMD EPYC), summing to 50 s.", "PBEsol+U search for the lowest filling of the orbitals, 2 runs (spin-polarised, light settings): 24 s (28 atoms, 15 k-points) and 24 s (14 atoms, 16 k-points) on 4 vCPUs (AMD EPYC).", "PBE0 single point, 2 runs (spin-polarised): 3.1 min (14 atoms, 4×4×4 k-mesh) and 8.2 min (28 atoms, 32 k-points) on 16 vCPUs.", "PBE0 relaxation, 2 runs (spin-polarised, 7 steps): 82 s (14 atoms, 4×4×4 k-mesh) and 5.4 min (28 atoms, 32 k-points) on 16 vCPUs (AMD EPYC).", "r²SCAN single point with band energies, 2 runs (28 atoms, 160 k-points, spin-polarised): 26 s (bands at 6 k-points) and 42 s (bands at 80 k-points) on 16 vCPUs (AMD EPYC).", "Together these used 7.0 vCPU-hours."]}}